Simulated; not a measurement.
{"formula": "C7H4N3OTl", "space_group": "P2_1/c", "property": "Bader charges", "method": {"name": "r²SCAN+rVV10, with Bader's analysis of the density", "program": "our DFT code", "known_error": "In our tests on over 100 crystals, our DFT code's and VASP's mean charges of an element differed by 0.01 e in the median, and by about 0.3 e at most, in perchlorates, where our DFT code's match a calculation with all the electrons."}, "notes": ["Sites are numbered by element in the order of the structure's list, and are given only where an element's atoms differ by 0.05 e or more.", "A Bader charge is not an oxidation state: in a salt it's usually smaller, and in an alloy it also counts how the atoms share the space.", "Our own script averages the atoms' charges, and gives any maximum of the density on a bond between two like atoms of a non-metal or metalloid to those atoms.", "The values leave out spin–orbit coupling.", "The remaining notes are on the crystal's structure and ground state.", "The gap in r²SCAN+rVV10 is typically 20 to 30% too narrow, by our tests."], "structure": {"cell": {"a": 3.73, "b": 12.538, "c": 16.837, "beta": 102.28}, "sites": [["Tl", "4e", 0.2179, 0.0143, 0.1054], ["C", "4e", 0.0533, 0.2471, 0.7991], ["C", "4e", 0.0717, 0.5967, 0.1297], ["C", "4e", 0.0812, 0.1988, 0.3731], ["C", "4e", 0.1203, 0.7038, 0.2723], ["C", "4e", 0.2401, 0.5541, 0.204], ["C", "4e", 0.263, 0.2454, 0.4503], ["C", "4e", 0.2534, 0.192, 0.5245], ["O", "4e", 0.4045, 0.6262, 0.4763], ["N", "4e", 0.2654, 0.6055, 0.2746], ["N", "4e", 0.248, 0.1501, 0.5855], ["N", "4e", 0.4381, 0.1631, 0.9526], ["H", "4e", 0.0593, 0.55, 0.0751], ["H", "4e", 0.1691, 0.1682, 0.7972], ["H", "4e", 0.1451, 0.7561, 0.8303], ["H", "4e", 0.3595, 0.0252, 0.7062]], "relaxed_in": "r²SCAN+rVV10", "starting_structure": "a measured one from the Crystallography Open Database"}, "values": {"mean_charges_e": {"Tl": 0.79, "C": 0.38, "O": -0.69, "N": -1.03, "H": 0.09}, "charges_of_unlike_sites_e": {"C1": -0.02, "C2": -0.02, "C3": 0.0, "C4": 0.53, "C5": 0.54, "C6": 0.68, "C7": 0.95, "N1": -1.34, "N2": -1.27, "N3": -0.49}, "mean_basin_volumes_Å3": {"Tl": 28.7, "C": 10.0, "O": 13.8, "N": 16.5, "H": 6.6}}, "ground_state": {"method": "r²SCAN+rVV10", "program": "our DFT code", "energy_above_hull_meV_per_atom": 366, "magnetic_order": "none"}, "notes_on_the_results": {"notes": ["The basins leave out 2% of the cell, where the density is under 0.001 electrons per bohr³."]}, "run_times": {"this_property": ["Our DFT code, r²SCAN+rVV10 single point with Bader charges (64 atoms, 60 k-points): 54 s on 16 vCPUs (AMD EPYC)."]}}